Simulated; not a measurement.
{"formula": "MnSnVF6", "space_group": "P-31c", "property": "magnetocrystalline anisotropy and orbital moments", "method": {"name": "r²SCAN with spin–orbit coupling, in the projected form, by second variation", "program": "dft", "known_error": "On insulators with first-row d³ or high-spin d⁵ ions in our tests, it missed the measured anisotropy by up to 0.35 meV per magnetic atom. On eight of those in the DFT code, second variation missed by up to 0.13 meV, which was half of that crystal's measured value, and gave the wrong sign for one with a tiny anisotropy. r²SCAN has no unique form for spins that can tilt. On 60 random magnets with small cells, in the DFT code but with older PAW data and coarser k-meshes, the spin–orbit part in its multicollinear form, which we trust less, differed from the projected form's by a median of 21%, and had the other sign for 6. In the projected form, second variation came within 10% of self-consistent runs for 56 of the 58 of those that had both."}, "notes": ["These values belong to the calculated collinear order, which may well not be the real one, and another order would have others.", "The anisotropy is for 0 K, and includes the dipolar energy. We haven't tested the orbital moments against measurements.", "The remaining notes are on the crystal's structure and ground state.", "In our tests on five chlorides and bromides, the gap in r²SCAN with a U was up to 1.5 eV too narrow. We have tested no fluoride, whose gap may be several eV too narrow.", "r²SCAN+U can choose the wrong magnetic order, or give one to a crystal that really has none."], "caution": "Some of these results are doubtful; see the notes after them.", "values": {"anisotropy_constant_MJ_per_m3": 0.086, "anisotropy_energy_meV_per_magnetic_atom": 0.036, "easy_axis": "c", "direction_is_clear_of_the_known_error": false, "spin_magnetisation_T": 0.17, "orbital_moments_μB": {"spins along c": {"Mn": 0.002, "V": -0.028}, "spins along [1 −1 0]": {"Mn": 0.002, "V": -0.027}}}, "structure": {"cell": {"a": 5.51, "c": 10.173}, "sites": [["Mn", "2c", "1/3", "2/3", 0.25], ["Sn", "2b", 0, 0, 0], ["V", "2d", "2/3", "1/3", 0.25], ["F", "12i", 0.0049, 0.3569, 0.6395]], "relaxed_in": "r²SCAN+U (U = 1.7 eV on Mn and 1 eV on V)", "starting_structure": "a calculated one from the Alexandria database"}, "ground_state": {"method": "r²SCAN+U", "program": "dft", "energy_above_hull_meV_per_atom": 83, "magnetic_order": "ferrimagnetic", "kind_of_order_is_decided_in_this_method": false}, "notes_on_the_results": {"notes": ["In the calculated order, spins are opposed in all of the Mn–V pairs at 3.18 Å. The real crystal's pattern can be another.", "Spin–orbit coupling is added to the collinear state by second variation. In r²SCAN the spin moments within atomic spheres are Mn 4.24, V −2.26 μB. This calculation leaves out the U, so its moments and gap differ from the ground state's. The magnetic atoms are taken to be those of Mn and V. Without spin–orbit coupling, and on a rough k-mesh, the gap is about 1.6 eV.", "The easy axis comes out as c. Spins at right angles to it, along [1 −1 0], cost 0.0361 meV per magnetic atom more, so K = 0.086 MJ/m³. K is less than semilocal functionals usually miss by in an insulator, so which direction is easier isn't settled.", "In meV per magnetic atom, the energy along [1 −1 0] less that along c is made of +0.0027 from spin–orbit coupling in second variation and +0.0334 from the dipolar fields between the atoms (without a sample's shape). Half the change in each element's spin–orbit energy is Mn −0.0039, Sn −0.0027, V +0.0071, F +0.0018. That splits what two elements cause together equally between them, and would add up to the first part if second order were exact.", "Orbital moments are means over a site's atoms, projected on orthogonalised (Löwdin) atomic orbitals, in second variation, and positive where parallel to the atom's spin.", "The anisotropy field 2|K|/M would be 1.25 T and the hardness 1.89, but no field, magnetic hardness or energy product is given as a value, since K's sign isn't settled.", "The dipolar part is summed over the spin density of the run without spin–orbit coupling. It leaves out each atom's field on itself, taking an atom to be all the points that lie nearest to it. With touching spheres as the atoms, it would be +0.0383 meV per magnetic atom, in place of +0.0334.", "In its projected form, r²SCAN sees the spin density only along the direction that is being tested, so a tilt of the spins away from that direction has no exchange field.", "The finest k-mesh has 384 points, with a smearing of 0.05 eV. The directions are compared by their free energies at that smearing. The PAW data and the cutoff, of 627 eV, are the defaults of the DFT code.", "The remaining notes are on the crystal's structure and ground state.", "The magnetic order is undecided, since the lowest states are too close to rank with confidence.", "The gap depends on the order: in r²SCAN+U and on the same k-points, another state, with opposed spins and no net moment, has a gap that is 0.11 eV wider."]}, "run_times": {"this_property": ["r²SCAN single point (18 atoms, 48 k-points, spin-polarised): 11 s on 4 vCPUs (Intel Xeon).", "NumPy and SciPy, dipolar sum over the spin density: 14 s on 4 vCPUs (Intel Xeon).", "r²SCAN single point with force-theorem magnetic anisotropy, continued from the converged state (18 atoms, 48 k-points, 384-point k-mesh for the non-self-consistent bands, spin-polarised): 92 s on 4 vCPUs (Intel Xeon).", "Together these used 7.8 vCPU-minutes."]}}